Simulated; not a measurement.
{"formula": "CeRhIn5", "space_group": "P4/mmm", "property": "the elastic constants, and the bulk, shear and Young's moduli", "method": {"name": "small strains, starting from the crystal as relaxed in AM05", "program": "VASP 6.6.1", "run_in": "AM05", "as_run": ["VASP strained the relaxed crystal, in AM05."], "in_general": "The cell is strained slightly along each independent direction, its atoms are relaxed, and the elastic constants are read from the stresses, in the ground state's own method and magnetic order. The moduli are Hill's means for a dense polycrystal at 0 K. They say how a perfect crystal gives at first, and nothing of when it yields or breaks. Our DFT code, VASP or ABINIT gives the forces and stresses, and our own scripts fit the constants to them. Outside our DFT code they also relax the atoms, and they correct VASP's stress for its cutoff."}, "notes": ["VASP strained the relaxed crystal, in AM05."], "caution": "Some of these results are doubtful; see the notes after them.", "values": {"bulk_modulus_in_GPa": 80, "shear_modulus_in_GPa": 47, "Young's_modulus_in_GPa": 118}, "structure": {"cell": {"a": 4.629, "c": 7.431}, "sites": [["Ce", "1a", 0, 0, 0], ["Rh", "1b", 0, 0, 0.5], ["In", "1c", 0.5, 0.5, 0], ["In", "4i", 0, 0.5, 0.3023]], "relaxed_in": "AM05", "starting_structure": "a calculated one from the Materials Project"}, "notes_on_the_results": {"notes": ["Elastic constants in GPa (atoms relaxed under strains of about 2%, x along a and y in the plane of a and b): C₁₁ = 147, C₁₂ = 38.2, C₁₃ = 53.4, C₃₃ = 137, C₄₄ = 49.2, C₆₆ = 42.2.", "A polycrystal, by Hill's mean: bulk modulus 80.1 GPa, shear modulus 46.9 GPa, Young's modulus 118 GPa, Poisson's ratio 0.25.", "The constants are rough, as the moments change abruptly under strain."], "on_the_method": {"caveats": ["The constants are rough, as the moments change abruptly under strain."]}}, "run_times": {"this_calculation": ["The learned potential PET-OMat, finite-difference Hessian to precondition DFT's relaxation, 7 runs (7 atoms): 8 to 11 s each on 4 vCPUs, summing to 68 s.", "VASP, AM05 relaxation in a fixed cell for the elastic constants, 7 runs (7 atoms, 2,025 k-points, spin-polarised): from 47 min to 3.5 h (both of those: 3 steps) on 16 vCPUs, summing to 16 h.", "Together these used 252 vCPU-hours."]}}